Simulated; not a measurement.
{"formula": "Rb2LiVS4", "space_group": "Fddd", "property": "lattice thermal conductivity", "of": {"temperature_K": 300}, "method": {"name": "the phonons' Boltzmann equation with three-phonon, four-phonon and isotope scattering, and wave-like tunnelling between branches, on forces from r²SCAN+rVV10", "program": "The DFT code, phono3py 4.13 and FourPhonon 1.3, with our own scripts for the force constants", "known_error": "In our test of r²SCAN near 300 K on 7 crystals with such strongly damped phonons, it was typically a factor of 1.4 from the measured value, and mostly too low."}, "notes": ["The conductivity is a mean over directions, for the perfect lattice as it is at 0 K, whether or not that survives to this temperature.", "The force constants were fitted to the forces in 86 randomly displaced supercells, with Born charges found by perturbation theory with r²SCAN.", "The strongest bonds set the cubic forces' share, which says little of a loosely held atom.", "The carriers' medians are weighted by the heat that each mode carries, and that of the free path needn't be the product of the other two. These medians follow whichever modes still carry the heat, so more scattering can raise them.", "Branches are counted from the lowest at each wavevector.", "The phonons' mesh has 540 wavevectors, and a listed mode's share of the heat is that of all its equivalent wavevectors together. The modes nearest Γ also stand for the longer waves that the mesh misses, so their shares, and those of the lowest frequencies, depend on the mesh. The four-phonon rates are sampled at random, so the lifetime and share of a mode that is scattered mostly that way can be far off.", "Tunnelling between branches is in the conductivity, and is left out of the shares of the heat and of the medians.", "Wavevectors q are in the reciprocal axes of the conventional cell.", "The remaining notes are on the crystal's structure and ground state.", "The gap in r²SCAN+rVV10 is typically 20 to 30% too narrow, by our tests."], "caution": "Some of these results are doubtful; see the notes after them.", "structure": {"origin_choice": 2, "cell": {"a": 5.786, "b": 13.011, "c": 23.057}, "sites": [["Rb", "16g", 0.125, 0.125, 0.4463], ["Li", "8a", 0.125, 0.125, 0.125], ["V", "8b", 0.125, 0.125, 0.625], ["S", "32h", 0.0923, 0.28, 0.9283]], "relaxed_in": "r²SCAN+rVV10", "starting_structure": "a measured one from the Crystallography Open Database"}, "values": {"conductivity_W_per_m_K": 0.56, "conductivity_by_axis_W_per_m_K": {"a": 0.79, "b": 0.46, "c": 0.42}, "isotopically_pure_conductivity_W_per_m_K": 0.57, "conductivity_in_100_nm_grains_W_per_m_K": 0.51, "conductivity_by_axis_within_one_100_nm_grain_W_per_m_K": {"a": 0.76, "b": 0.41, "c": 0.37}, "frequency_below_which_heat_is_carried_in_100_nm_grains_cm-1": {"50%": 54, "90%": 447}, "percent_of_heat_by_the_lowest_three_branches_in_100_nm_grains": 29, "lattice_thermal_diffusivity_mm2_per_s": 0.41, "isochoric_heat_capacity_MJ_per_m3_K": 1.36, "heat_carriers": {"median_free_path_nm": 2.6, "median_speed_km_per_s": 1.5, "median_lifetime_ps": 2.1, "percent_of_heat_capacity_that_carries_half_the_heat": 3.0}, "frequency_below_which_heat_is_carried_cm-1": {"50%": 48, "90%": 227}, "percent_of_heat_by_frequency_cm-1": {"0 to 50": 51, "50 to 100": 24, "100 to 150": 9, "150 to 200": 1, "200 to 250": 5, "250 to 300": 0, "300 to 350": 0, "350 to 400": 0, "400 to 450": 0, "450 to 500": 5, "over 500": 4}, "percent_of_heat_by_branch": {"1": 18, "2": 12, "3": 4, "4": 13, "5": 3, "6": 3, "7 to 48": 48}, "modes_that_carry_the_most_heat": [{"branch": 4, "at": "q = (0, 1/5, 0)", "equivalent_wavevectors": 2, "frequency_cm-1": 16, "speed_km_per_s": 3.0, "lifetime_ps": 23, "percent_of_heat": 3.0}, {"branch": 2, "at": "q = (1/9, 0, 1/3)", "equivalent_wavevectors": 4, "frequency_cm-1": 18, "speed_km_per_s": 2.4, "lifetime_ps": 15, "percent_of_heat": 2.5}, {"branch": 2, "at": "q = (0, 0, 1/3)", "equivalent_wavevectors": 2, "frequency_cm-1": 8, "speed_km_per_s": 1.7, "lifetime_ps": 67, "percent_of_heat": 2.5}, {"branch": 1, "at": "q = (0, 1/5, 1/3)", "equivalent_wavevectors": 4, "frequency_cm-1": 12, "speed_km_per_s": 1.7, "lifetime_ps": 33, "percent_of_heat": 2.4}, {"branch": 1, "at": "q = (1/9, 0, 0)", "equivalent_wavevectors": 2, "frequency_cm-1": 10, "speed_km_per_s": 1.7, "lifetime_ps": 38, "percent_of_heat": 2.1}, {"branch": 1, "at": "q = (1/9, 1/5, 0)", "equivalent_wavevectors": 4, "frequency_cm-1": 14, "speed_km_per_s": 1.9, "lifetime_ps": 19, "percent_of_heat": 1.9}, {"branch": 1, "at": "q = (0, 0, 1/3)", "equivalent_wavevectors": 2, "frequency_cm-1": 7, "speed_km_per_s": 1.5, "lifetime_ps": 58, "percent_of_heat": 1.7}, {"branch": 1, "at": "q = (0, 1/5, 0)", "equivalent_wavevectors": 2, "frequency_cm-1": 9, "speed_km_per_s": 1.7, "lifetime_ps": 37, "percent_of_heat": 1.5}], "heat_capacity_weighted_anharmonic_linewidth_percent_of_frequency": 5.2, "that_linewidth_without_four_phonon_scattering_percent": 3.2, "cubic_forces_at_classical_thermal_displacements_percent_of_harmonic": 20, "four_phonon_percent_of_heat_carrying_phonons_scattering": 27, "tunnelling_percent_of_conductivity": 27}, "ground_state": {"method": "r²SCAN+rVV10", "program": "dft", "energy_above_hull_meV_per_atom": 0, "magnetic_order": "none"}, "notes_on_the_results": {"notes": ["The conductivity would be 41% higher without four-phonon scattering, and 2% higher in the relaxation-time approximation.", "Our own correction for the longest sound waves, which phono3py's mesh samples poorly, gives 7% of the conductivity.", "The grains' walls are taken to scatter every phonon. The conductivity in grains includes 0.15 W/(m K) of tunnelling, which was calculated again with the walls' scattering added to the modes' widths. The values by axis within one grain include tunnelling.", "Tunnelling isn't calculated again for the mean values without four-phonon scattering and with one isotope of each element, but is held at 0.15 W/(m K).", "By the fitted force constants, the lowest optical mode at Γ is 13 cm⁻¹, with 78% of its kinetic energy on Rb and 22% on S; and the lowest mode of the waves that double the cell, at the zone-boundary point q = (0, 0, 1), is 18 cm⁻¹, with 52% of its kinetic energy on Rb, 34% on S and 13% on V. Under 40 cm⁻¹ the fit can be off by tens of cm⁻¹, and can hide a weak instability. A mode can be low because its atoms are heavy, so these shares needn't show which atom is held most loosely.", "At 300 K its phonons are strongly damped. Heat then also shifts their frequencies, which is left out, and can change the value by a third or more.", "In its harmonic spectrum, by frozen waves, a mode at Γ or on the zone's boundary is too soft, beside the calculation's noise, to be sure of its frequency or that it's real."]}, "run_times": {"this_property": ["Drawing of randomly displaced supercells: 2 s on 4 vCPUs (Intel Xeon).", "r²SCAN+rVV10 single point, 90 runs: from 8 s (48 atoms, 6 k-points) to 27 s (80 atoms, 2×2×2 k-mesh) on 16 vCPUs (AMD EPYC), summing to 23 min.", "r²SCAN DFPT permittivity and Born charges with their ground state (16 atoms, 40 k-points, further k-points of its own for the field's response): 22 s on 16 vCPUs (AMD EPYC).", "phono3py and FourPhonon, phonon Boltzmann transport with three-phonon scattering and randomly sampled four-phonon processes, after a fit of force constants to given forces (16 atoms, 540 three-phonon q-points): 4.6 min on 16 vCPUs (Intel Xeon).", "Together these used 7.5 vCPU-hours."]}}